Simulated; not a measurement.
{"formula": "K3ScSb2S6", "space_group": "C2/m", "property": "refractive index and optical absorption", "method": {"name": "r²SCAN+rVV10 by independent particles, moved to HSE06's gap, without excitons, local fields, phonons or spin–orbit coupling", "program": "dft", "known_error": "In our tests on 54 crystals with direct gaps over 1.2 eV, it missed the refractive index measured below the gap by 3% on average, while Abbe numbers were about a quarter too high, and absorption near the edge was often only half the measured."}, "notes": ["If p, d or f levels of Sb form a band edge, spin–orbit coupling mixes them, which can brighten a weak or forbidden transition, though not one that parity forbids.", "The onsets share the error of HSE06's gap. In our tests on 150 semiconductors to which it gave 1 to 4 eV, HSE06 missed the measured gap by 0.3 eV on average, and was up to about 1 eV too narrow in ionic ones.", "Coordinates of k are in the reciprocal axes of the conventional cell.", "The remaining notes are on the crystal's structure and ground state.", "The gap in r²SCAN+rVV10 is typically 20 to 30% too narrow, by our tests."], "caution": "Some of these results are doubtful; see the notes after them.", "structure": {"cell": {"a": 6.876, "b": 11.908, "c": 7.58, "beta": 107.62}, "sites": [["K", "2a", 0, 0, 0], ["K", "4g", 0, 0.329, 0], ["Sc", "2d", 0, 0.5, 0.5], ["Sb", "4h", 0, 0.1662, 0.5], ["S", "4i", 0.2489, 0, 0.7023], ["S", "8j", 0.2263, 0.3407, 0.7008]], "relaxed_in": "r²SCAN+rVV10", "starting_structure": "a calculated one from the Alexandria database"}, "values": {"refractive_index_at_long_wavelengths": 2.76, "electronic_permittivity": 7.63, "refractive_index_at_589_nm": 3.23, "refractive_index_at_589_nm_by_polarisation": {"perpendicular to the ab plane": 2.71, "along a": 3.46, "along b": 3.47}, "birefringence_at_long_wavelengths": 0.409, "birefringence_at_589_nm": 0.758, "abbe_number": null, "onset_of_direct_absorption_at_1_per_μm_eV": 2.57, "onset_above_band_gap_eV": 0.48, "onset_of_direct_absorption_at_10_per_μm_eV": 2.61, "direct_absorption_at_589_nm_per_μm": 0, "efficiency_of_an_ideal_solar_cell_0.5_μm_thick_by_direct_absorption_percent": 8.9}, "ground_state": {"method": "r²SCAN+rVV10", "program": "dft", "energy_above_hull_meV_per_atom": 36, "magnetic_order": "none"}, "notes_on_the_results": {"notes": ["Every transition is moved up by 0.35 eV, which makes the least direct gap 2.09 eV, as in HSE06. That is also its band gap.", "The transition across r²SCAN+rVV10's least direct gap, at the zone-boundary point k = (0, 0, 0.5), is forbidden or nearly so: its Kane energy 2|p|²/m is under 0.01 eV. The first transition at that point whose mean Kane energy is 1 eV or more lies 0.89 eV higher.", "Direct absorption that is under 1 per μm, but can still matter in a thick piece, begins at the least direct gap of 2.09 eV.", "The polarisations' onsets lie close together: their spread, from where one reaches 1 per μm to where all do, is 0.07 eV.", "Up to 9 eV, the mean ε₂, smoothed by 0.1 eV, has peaks of 11 at 2.8 eV, 15 at 4.6 eV, 13 at 6.0 eV and 3.2 at 8.4 eV.", "The mean index rises by 1.0381 from 656 to 486 nm, for an Abbe number of 2.2, which doesn't count, since the crystal absorbs at or near those wavelengths.", "Sunlight (AM1.5G) offers 12.7 mA/cm² above the band gap of 2.09 eV, of which a film 500 nm thick on a mirror, with no reflection at its front, absorbs 5.5. With only the radiative loss of a perfect absorber with that gap, a film's efficiency would be 8.9%.", "Spin–orbit coupling, which is left out, narrows the least direct gap by 0.06 eV, and may move the onsets by as much."]}, "run_times": {"this_property": ["HSE06 single point with band energies (12 atoms, 36 k-points, bands at 5 k-points): 29 s on 16 vCPUs (Intel Xeon).", "r²SCAN+rVV10 single point with independent-particle optics (12 atoms, 63 k-points, 112 bands, k·p interpolation between the k-points): 88 s on 4 vCPUs (Intel Xeon).", "r²SCAN+rVV10 single point with independent-particle optics (12 atoms, 63 k-points, 1 k-point for the optics, 27 empty bands): 42 s on 4 vCPUs (Intel Xeon).", "Together these used 16 vCPU-minutes."]}}